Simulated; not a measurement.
{"formula": "Cs2HgTaBr6", "space_group": "Pmmn", "property": "relaxed structure and formation energy", "method": {"name": "r²SCAN+rVV10", "program": "dft"}, "notes": ["The values with spin–orbit coupling rest on a further run, with no atom moved and the spins started along c. All the others leave it out.", "The hull is built from a list of measured and predicted phases of these elements, in the same method. Most of those were relaxed by a learned potential and then loosely by DFT, which in a few left the potential's cell as it was.", "In our tests the cohesive energies of 22 transition metals missed by 0.4 eV per atom on average, and a compound carries its elements' errors in proportion.", "A label such as Br1 counts that element's sites, in the structure's order.", "Our list of phases has no other structure of this formula, so none was compared.", "Its gap is called direct or indirect in the zone of the magnetic cell, which is twice as large as the crystal's primitive cell and folds its bands.", "Without a U, the gap in r²SCAN+rVV10 of a compound with moments on an open d shell can be several times too narrow.", "The magnetic orders were compared without spin–orbit coupling, which is strong on Ta, and can change which is lowest.", "r²SCAN+rVV10 can choose the wrong magnetic order, or give one to a crystal that really has none."], "caution": "Some of these results are doubtful; see the notes after them.", "values": {"formation_energy_eV_per_atom": -1.298, "energy_above_hull_meV_per_atom": 114, "cohesive_energy_eV_per_atom": 3.25, "band_gap_eV": 0.53, "gap_is_direct": true, "least_direct_gap_eV": 0.53, "density_g_per_cm3": 4.61, "volume_Å3_per_atom": 40.6, "magnetic_order": "antiferromagnetic", "kind_of_order_is_decided_in_this_method": false, "net_moment_μB_per_formula_unit": 0.0, "formation_energy_with_spin_orbit_eV_per_atom": -1.288, "band_gap_with_spin_orbit_eV": 0.49, "dimensions_of_bonding": 3, "is_polar": false, "nearest_neighbours_Å": {"Ta–Br": 2.55, "Hg–Br": 3.42, "Cs–Br": 3.63}, "neighbours": {"Cs": "9 Br at 3.63 to 3.90 Å", "Hg": "6 Br (2 at 3.42, 2 at 3.47 and 2 at 3.61 Å)", "Ta": "6 Br (2 at 2.55 and 4 at 2.58 Å) [TaBr₆ octahedron]", "Br1": "1 Ta at 2.58 Å, 1 Hg at 3.42 Å and 3 Cs (1 at 3.63 and 2 at 3.72 Å)", "Br2": "1 Ta at 2.55 Å, 1 Hg at 3.47 Å and 2 Cs at 3.75 Å", "Br3": "1 Ta at 2.58 Å, 1 Hg at 3.61 Å and 4 Cs (2 at 3.88 and 2 at 3.90 Å)"}, "lowest_mixture_of_other_formulas": [{"formula": "Cs2TaBr6", "space_group": "Fm-3m", "share_of_atoms": 0.9, "formation_energy_eV_per_atom": -1.569, "structure_is_by_analogy": true}, {"formula": "Hg", "share_of_atoms": 0.1}], "energy_above_that_mixture_meV_per_atom": 114}, "structure": {"origin_choice": 2, "cell": {"a": 7.424, "b": 11.367, "c": 9.622}, "sites": [["Cs", "4e", 0.25, 0.0082, 0.1968], ["Hg", "2a", 0.25, 0.25, 0.6717], ["Ta", "2b", 0.25, 0.75, 0.8168], ["Br", "4e", 0.25, 0.5227, 0.8211], ["Br", "4f", 0.5078, 0.25, 0.371], ["Br", "4f", 0.5084, 0.25, 0.9899]], "relaxed_in": "r²SCAN+rVV10", "before_relaxation": {"source": "a calculated one from the Alexandria database", "space_group": "Pmmn", "origin_choice": 2, "cell": {"a": 7.681, "b": 11.666, "c": 10.488}, "sites": [["Cs", "4e", 0.25, 0.0181, 0.1758], ["Hg", "2a", 0.25, 0.25, 0.6491], ["Ta", "2b", 0.25, 0.75, 0.828], ["Br", "4e", 0.25, 0.5273, 0.828], ["Br", "4f", 0.5105, 0.25, 0.3426], ["Br", "4f", 0.5154, 0.25, 0.9921]]}}, "notes_on_the_results": {"notes": ["DFT reaches this structure both by itself and after a learned potential has taken the relaxation's first steps. No distortion of lower symmetry was looked for, except any that an order of spins or orbitals brings, so the crystal may be unstable against one.", "Through its 6 Br, Hg shares corners with 6 Ta. Through its 6 Br, Ta shares corners with 6 Hg. That count leaves out Cs.", "The formation energy is relative to bcc Cs, solid Hg, bcc Ta and solid Br₂.", "The magnetic order is undecided, since the lowest states are too close to rank with confidence. The spins lie 7.4 Å or more apart and hardly couple, so they would be paramagnetic at all but the lowest temperatures.", "The gap depends on the order: in r²SCAN+rVV10 and on the same k-points, another state, with a net moment of 1.0 μB per formula unit, has a gap that is 0.23 eV narrower."], "on_the_method": {"known_error": "On compounds with a large volume per atom in our tests, it missed measured formation enthalpies by 0.06 eV per atom and volumes by 1.7% on average. Its competing phases and elements may have used any of our builds. Put on one zero, their energies agreed within 0.13 meV per atom in nine of ten, but about one magnetic run in fifty ended in another state."}}, "run_times": {"relaxation_and_ground_state": ["The learned potential PET-MAD, first guess at the structure, which DFT may not use (20 atoms): 12 s on 4 vCPUs (Intel Xeon).", "r²SCAN+rVV10 single point, 3 runs (20 atoms): from 17 s (24 k-points, light settings) to 68 s (12 k-points, spin-polarised) on 4 vCPUs (Intel Xeon), summing to 2.5 min.", "r²SCAN+rVV10 single point, 15 runs (spin-polarised): from 15 s (20 atoms, 48 k-points, light settings) to 61 s (40 atoms, 24 k-points, light settings) on 16 vCPUs (Intel Xeon), summing to 7.3 min.", "r²SCAN+rVV10 relaxation, 7 runs (spin-polarised): from 22 s (20 atoms, 12 k-points, 2 steps) to 65 s (40 atoms, 32 k-points, 2 steps) on 16 vCPUs (Intel Xeon), summing to 4.2 min.", "r²SCAN+rVV10 single point with band energies, 3 runs (40 atoms, spin-polarised): from 50 s (8 k-points, bands at 14 k-points) to 3.4 min (32 k-points, bands at 51 k-points) on 16 vCPUs (Intel Xeon), summing to 7.2 min.", "r²SCAN+rVV10+SOC single point with band energies (40 atoms, 8 k-points, bands at 14 k-points): 3.9 min on 16 vCPUs (Intel Xeon).", "Together these used 6.2 vCPU-hours."]}}